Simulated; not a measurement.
{"formula": "Fe7Al", "space_group": "Fm-3m", "property": "magnetic ground state among collinear orders", "method": {"name": "r²SCAN", "program": "dft", "known_error": "On metals of V to Ni other than oxides and halides in our tests, it told rightly whether a magnet has a net moment or is an antiferromagnet in 82 of 96, made strong magnets' net moments 14% too large on average, and gave moments to 13 of 22 that have no magnetic order. Its competing phases and elements may have used any of our builds. Put on one zero, their energies agreed within 0.13 meV per atom in nine of ten, but about one magnetic run in fifty ended in another state."}, "notes": ["The moments are spins alone, and a site's is that within a sphere whose radius is about 0.4 of its atom's shortest bond.", "A label such as Fe1 counts that element's sites, in the structure's order.", "Moments that are too large can reverse the polarisation's sign, as they do in iron.", "r²SCAN puts the magnetic metals Cr, Fe and Co too low in energy beside many of their compounds, so one that has been made can seem unstable, most of all where that element is among its competing phases.", "In our tests r²SCAN made most magnetic metals' net moments too large, a few by over half. A weak moment can be several times too large, and even a large one may not be real."], "caution": "Some of these results are doubtful; see the notes after them.", "values": {"magnetic_order": "ferromagnetic", "kind_of_order_is_decided_in_this_method": true, "net_moment_μB_per_formula_unit": 18.78, "magnetisation_T": 2.25, "site_moments_μB": {"Fe1": 3.01, "Fe2": 2.79, "Al": -0.15}, "spin_polarisation_at_fermi_level_percent": -64, "list_of_orders": [{"order": "parallel spins", "energy_meV_per_magnetic_atom": 0}, {"order": "spins opposed in all of the Fe1–Fe2 pairs at 2.58 Å and none of the Fe2–Fe2 pairs at 2.58 Å", "energy_meV_per_magnetic_atom": 131}, {"order": "spins opposed in 1/3 of the Fe1–Fe2 pairs at 2.58 Å and 1/3 of the Fe2–Fe2 pairs at 2.58 Å", "energy_meV_per_magnetic_atom": 151}]}, "structure": {"cell": {"a": 7.304}, "sites": [["Fe", "4a", 0, 0, 0], ["Fe", "24d", 0, 0.25, 0.25], ["Al", "4b", 0.5, 0.5, 0.5]], "relaxed_in": "r²SCAN", "starting_structure": "a calculated one from the Alexandria database"}, "ground_state": {"method": "r²SCAN", "program": "dft", "energy_above_hull_meV_per_atom": 80}, "notes_on_the_results": {"notes": ["By their coarse meshes of k-points, the list's energies can be several meV off.", "The polarisation is averaged over about 0.1 eV, and is negative since it favours the minority spin.", "In a separate calculation of its elastic constants at 0 K, a strain lowered the structure's energy, so it came out mechanically unstable. These values are for it undistorted.", "Another structure of this formula, one from Alexandria in space group I4/mmm, lies 75 meV per atom below the crystal.", "This is the lowest state found from 11 collinear starts. The list's distances and energies, per Fe, are from rougher runs with fewer k-points, on the structure relaxed from parallel spins. With the two compared states relaxed and with the full k-points, the best other state lies 125 meV per Fe higher. The list leaves out further states, from +168 up."]}}